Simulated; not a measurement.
{"formula": "SrAs2O4", "space_group": "C2", "property": "second-order optical susceptibility", "method": {"name": "r²SCAN perturbation theory to third order, for the electrons at low frequency with the ions held, on the structure from r²SCAN+rVV10", "program": "The DFT code, with our own scripts for the figures over directions", "known_error": "In our tests on 17 crystals with gaps over 1.5 eV in r²SCAN, a main entry was typically 15% from the one measured with infrared light and at worst 3 times it, in NaNO₂, and small entries were far rougher."}, "notes": ["The response has local fields but no excitons, and keeps r²SCAN's own gap, which is about 4.4 eV on its k-mesh, though a mesh can miss the band edges.", "d is half of χ⁽²⁾, in Voigt's notation with x along a, y along b and z normal to both. Symmetry, and Kleinman's at low frequency, gives the entries that aren't listed, and all change sign in the inverted crystal.", "A powder's d is Kurtz and Perry's root mean square over orientations, which ignores phase matching. The largest d is a size, without its sign.", "Miller's ratio is the powder's d over the cube of the mean linear susceptibility.", "The remaining notes are on the crystal's structure and ground state.", "The gap in r²SCAN+rVV10 is typically 20 to 30% too narrow, by our tests."], "caution": "The crystal's structure or ground state is in some doubt; see the notes after the results.", "values": {"powder_d_pm_per_V": 0.46, "largest_d_with_pump_and_harmonic_polarised_alike_pm_per_V": 1.04, "light_polarised_for_that_d": "along b", "d_pm_per_V": {"d22": 1.04, "d16": -0.38, "d14": -0.07, "d23": -0.06}, "refractive_indices_for_light_polarised": {"at θ = 23° from z and φ = 180° from x": 1.721, "at θ = 67° from z and φ = 0° from x": 1.756, "along b": 1.86}, "miller_ratio_pm_per_V": 0.045}, "structure": {"cell": {"a": 17.57, "b": 4.435, "c": 6.315, "beta": 93.12}, "sites": [["Sr", "4c", 0.2462, 0, 0.2501], ["As", "4c", 0.0954, 0.4641, 0.4253], ["As", "4c", 0.0915, 0.9651, 0.7835], ["O", "4c", 0.1049, 0.5706, 0.7074], ["O", "4c", 0.1067, 0.0702, 0.5047], ["O", "4c", 0.1821, 0.0103, 0.8969], ["O", "4c", 0.1896, 0.5083, 0.3677]], "relaxed_in": "r²SCAN+rVV10", "starting_structure": "a guess, made by putting other elements into another crystal's structure, and relaxing or resizing it with learned potentials"}, "ground_state": {"method": "r²SCAN+rVV10", "program": "dft", "energy_above_hull_meV_per_atom": 13, "magnetic_order": "none"}, "notes_on_the_results": {"notes": ["The remaining notes are on the crystal's structure and ground state.", "Learned potentials relaxed some other structures of this formula and put them higher, and DFT didn't calculate them, so one may still be lower."]}, "run_times": {"this_property": ["r²SCAN DFPT Raman tensors and χ⁽²⁾ with their ground state (14 atoms, 15 k-points, 100-point k-mesh for the density and further k-points of its own for the field's response): 71 s on 16 vCPUs (AMD EPYC)."]}}